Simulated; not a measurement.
{"material": "amorphous Si₃₆Ge₂₄Te₄₀", "family": "infrared chalcogenide glasses", "design": {"base": "Ge", "second": "Si", "second_percent": 36, "third": "Te", "third_percent": 40, "fourth": null, "fourth_percent": 0}, "nominal_atomic_percent": {"Ge": 24.0, "Si": 36.0, "Te": 40.0}, "method": "One cell of this glass, which learned potentials quenched from the melt and DFT then relaxed. One cell's values scatter about the glass's. The melts were cooled under a load, which was chosen to bring six trial glasses near their measured densities. So fast a quench leaves more disorder than a real glass has, and the composition may really crystallise or unmix. VASP then calculated the cells in r²SCAN+rVV10 at one k-point, without spin. A learned potential proposes how the ions follow a strain or a field, and directions in which it slides are pinned. That can leave one cell's modulus a fifth too high. The moduli are Voigt's averages, an upper bound. Neighbours are counted within 0.4 Å of the sum of their covalent radii but not across four-membered rings, and their means are over the atoms. The mean bond length averages each kind of bond's median. The formation energy is from the elements' crystals and molecules, with no correction. The electrons' responses are plain r²SCAN's. The spectrum is of independent electrons on a finer mesh, with the empty bands raised by HSE06's shift. Tauc's line is fitted where α is 100,000 to 400,000 per cm. The index is at 1550 nm, from that spectrum alone. The index leaves out the defects' absorption, below the Tauc gap or under 0.25 eV in r²SCAN. A nearly gapless cell's index can be a fifth from the others'.", "check_against_measurements": {"summary": "Against measurements on chalcogenide films and glasses, this method's mean error, and its root-mean-square error in a change, were: density 3% low and 4% (32 cases, and 1 with no value); Young's modulus 14% low and 20% (32 cases); index 7% high and 11% (18 cases); dielectric constant κ 4% high and 24% (8 cases, and 2 with no value); Tauc gap 22% low and 29% (27 cases). Over amorphous materials of all sorts, they were 1% high and 2% for 50 bond lengths, and 1% high and 13% for 53 coordination numbers. Between like materials the Tauc gap did no better than predicting no change. There were too few cases to judge dielectric constant κ. No formation energy or thermal conductivity was compared.", "properties": {"density": {"bar": "met", "least_change_taken_as_resolved": "10%"}, "Young's modulus": {"bar": "missed, with an error in a change of 20%, against a bar of 13% and 44% for predicting no change", "least_change_taken_as_resolved": "22%"}, "refractive index": {"bar": "missed, with an error in a change of 11%, against a bar of 3.5% and 22% for predicting no change", "least_change_taken_as_resolved": "13%"}, "mean bond length": {"bar": "missed, with an error in a change of 2.7% among films, against a bar of 2% and 22% for predicting no change", "least_change_taken_as_resolved": "4%"}, "mean coordination number": {"bar": "missed, with an error in a change of 13% (15% among films), against a bar of 10% and 69% for predicting no change", "least_change_taken_as_resolved": "17%"}}, "failed": {"Tauc gap, between like materials": "an error in a change of 29%, against a bar of 9% and 24% for predicting no change"}}, "atoms_in_the_cell": {"Ge": 24, "Si": 36, "Te": 40}, "density_g_per_cm3": 4.559, "youngs_modulus_gpa": 42.913, "mean_coordination": 3.2, "mean_bond_length_angstrom": 2.512, "formation_energy_ev_per_atom": 0.083, "bulk_modulus_gpa": 28.118, "shear_modulus_gpa": 17.225, "failures": [], "structure_from_the_learned_potential": {"cubic_cell_side_angstrom": 14.242, "positions_angstrom": {"Ge": [[7.526, 11.825, 11.013], [4.198, 7.471, 13.505], [2.88, 13.967, 7.798], [2.569, 1.44, 1.867], [12.777, 3.029, 12.669], [9.44, 12.743, 9.668], [4.491, 14.215, 1.359], [0.745, 7.076, 2.106], [6.342, 11.235, 3.37], [9.456, 13.481, 7.242], [8.605, 11.323, 6.406], [4.221, 8.535, 1.492], [12.891, 1.235, 5.961], [7.551, 9.447, 12.092], [6.937, 0.591, 7.148], [11.398, 1.811, 3.917], [10.966, 5.86, 2.725], [13.136, 6.643, 3.721], [5.646, 6.651, 8.9], [5.064, 0.388, 8.903], [2.5, 5.614, 3.061], [11.957, 5.178, 7.217], [3.761, 3.66, 2.23], [11.331, 11.469, 13.036]], "Si": [[13.703, 0.894, 12.034], [2.224, 3.596, 12.735], [8.972, 0.759, 0.328], [1.957, 7.147, 12.661], [0.245, 4.2, 13.788], [8.675, 11.004, 3.998], [11.304, 0.476, 0.452], [4.654, 7.974, 5.274], [11.075, 11.288, 10.632], [0.632, 10.236, 0.046], [10.42, 8.009, 5.388], [10.734, 9.043, 9.904], [3.018, 11.504, 5.298], [4.508, 6.866, 3.191], [12.72, 13.444, 13.359], [11.8, 3.598, 2.3], [7.779, 9.812, 0.269], [11.496, 1.727, 9.556], [13.355, 0.299, 9.807], [9.432, 11.545, 0.387], [8.22, 0.221, 2.462], [2.124, 5.4, 5.447], [6.122, 13.608, 3.009], [5.28, 4.228, 8.284], [9.59, 12.593, 2.562], [1.866, 9.227, 1.858], [4.175, 3.735, 14.091], [0.127, 6.513, 14.02], [9.682, 9.004, 3.327], [12.607, 9.656, 13.958], [5.693, 10.412, 1.219], [9.091, 7.815, 11.131], [12.573, 7.61, 12.81], [3.148, 13.869, 5.405], [5.027, 10.329, 5.16], [11.206, 2.812, 0.205]], "Te": [[0.029, 3.126, 1.823], [9.323, 8.94, 7.574], [1.56, 9.594, 11.997], [11.916, 12.995, 6.322], [8.77, 3.121, 13.822], [13.916, 4.549, 5.344], [11.991, 4.017, 10.441], [0.574, 12.729, 0.377], [4.717, 2.634, 10.187], [13.382, 11.969, 9.842], [2.116, 5.357, 10.845], [5.769, 5.454, 13.168], [5.065, 12.696, 10.672], [1.165, 10.793, 3.744], [9.614, 0.787, 10.919], [4.013, 11.971, 0.124], [5.305, 0.917, 4.888], [1.356, 0.74, 4.123], [7.678, 13.059, 13.477], [5.976, 4.805, 3.175], [12.921, 7.841, 10.233], [10.251, 6.664, 13.11], [8.058, 7.789, 1.835], [7.366, 3.196, 7.293], [2.225, 11.41, 7.737], [10.884, 2.53, 7.245], [0.885, 1.381, 8.374], [5.442, 1.547, 13.698], [8.777, 2.008, 4.105], [12.859, 8.386, 5.72], [5.022, 9.138, 11.664], [6.118, 11.204, 7.252], [9.978, 5.509, 5.256], [2.446, 7.656, 6.547], [8.157, 5.894, 9.792], [11.962, 9.58, 2.216], [3.337, 3.559, 6.656], [1.975, 1.085, 12.385], [11.897, 13.68, 2.732], [6.602, 6.91, 6.378]]}}, "structure_relaxed_by_dft": {"cubic_cell_side_angstrom": 14.198, "positions_angstrom": {"Ge": [[7.504, 11.789, 10.897], [4.149, 7.441, 13.456], [2.825, 13.95, 7.87], [2.49, 1.449, 1.81], [12.792, 3.03, 12.622], [9.381, 12.73, 9.538], [4.431, 14.176, 1.395], [0.751, 7.035, 2.119], [6.33, 11.19, 3.367], [9.645, 13.456, 7.078], [8.646, 11.293, 6.35], [4.189, 8.511, 1.479], [12.932, 1.243, 5.923], [7.517, 9.429, 12.027], [6.958, 0.522, 7.28], [11.36, 1.836, 3.904], [10.909, 5.84, 2.758], [13.108, 6.578, 3.735], [5.682, 6.699, 8.824], [5.029, 0.46, 8.93], [2.514, 5.534, 3.04], [11.892, 5.148, 7.252], [3.815, 3.581, 2.204], [11.269, 11.435, 12.978]], "Si": [[13.648, 0.88, 11.991], [2.261, 3.575, 12.653], [8.866, 0.771, 0.288], [1.922, 7.181, 12.606], [0.308, 4.18, 13.768], [8.656, 10.927, 3.955], [11.191, 0.49, 0.45], [4.654, 7.988, 5.226], [10.995, 11.279, 10.573], [0.601, 10.24, 0.108], [10.37, 7.923, 5.381], [10.725, 9.044, 9.851], [3.027, 11.511, 5.329], [4.495, 6.844, 3.182], [12.654, 13.413, 13.333], [11.728, 3.59, 2.274], [7.737, 9.791, 0.243], [11.399, 1.722, 9.515], [13.24, 0.276, 9.78], [9.361, 11.524, 0.339], [8.132, 0.223, 2.418], [2.145, 5.325, 5.446], [6.063, 13.572, 3.047], [5.275, 4.246, 8.281], [9.517, 12.551, 2.509], [1.837, 9.225, 1.912], [4.203, 3.704, 14.013], [0.146, 6.486, 13.989], [9.67, 8.927, 3.291], [12.556, 9.625, 13.938], [5.668, 10.393, 1.208], [9.091, 7.819, 11.08], [12.567, 7.59, 12.761], [3.149, 13.875, 5.462], [5.005, 10.312, 5.158], [11.178, 2.808, 0.175]], "Te": [[0.026, 3.147, 1.868], [9.22, 8.829, 7.553], [1.508, 9.645, 11.979], [12.132, 12.848, 6.173], [8.749, 3.14, 13.731], [13.881, 4.528, 5.377], [12.039, 4.007, 10.371], [0.501, 12.73, 0.495], [4.783, 2.717, 10.256], [13.336, 11.907, 9.823], [2.035, 5.396, 10.782], [5.774, 5.472, 13.066], [5.05, 12.643, 10.623], [1.139, 10.761, 3.837], [9.416, 0.862, 10.792], [3.94, 11.925, 0.174], [5.359, 0.898, 4.979], [1.362, 0.753, 4.13], [7.593, 13.016, 13.369], [6.014, 4.823, 3.143], [12.888, 7.767, 10.141], [10.246, 6.642, 13.058], [8.036, 7.738, 1.77], [7.335, 3.176, 7.304], [2.228, 11.346, 7.741], [10.844, 2.503, 7.192], [0.804, 1.409, 8.384], [5.458, 1.49, 13.658], [8.705, 1.943, 4.109], [12.814, 8.365, 5.723], [4.978, 9.143, 11.636], [6.138, 11.187, 7.23], [9.913, 5.429, 5.269], [2.52, 7.577, 6.597], [8.159, 5.87, 9.755], [12.006, 9.504, 2.255], [3.299, 3.502, 6.758], [1.961, 1.043, 12.278], [11.821, 13.638, 2.73], [6.671, 6.921, 6.247]]}}, "run_times": ["melt and quench on a learned NEP in LAMMPS, and an anneal on PET-MAD-S 1.6, 6 runs (100 atoms): 1,152 to 1,180 s each on 4 vCPUs (AMD EPYC).", "r²SCAN+rVV10 relaxation in VASP, 6 runs (100 atoms): 266 to 779 s each on 16 vCPUs (AMD EPYC, Intel Xeon).", "r²SCAN response to a field in VASP, 3 runs (100 atoms): 1,437 to 2,373 s each on 16 vCPUs (AMD EPYC, Intel Xeon).", "r²SCAN+rVV10 force constants in VASP, 3 runs (100 atoms): 366 to 921 s each on 16 vCPUs (AMD EPYC, Intel Xeon).", "r²SCAN+rVV10 elastic constants in VASP, 6 runs (100 atoms): 495 to 1,249 s each on 16 vCPUs (AMD EPYC, Intel Xeon).", "HSE06 levels in VASP, 4 runs (100 atoms): 108 to 176 s each on 16 vCPUs (AMD EPYC, Intel Xeon).", "r²SCAN optical spectrum in VASP, 4 runs (100 atoms): 366 to 529 s each on 16 vCPUs (AMD EPYC).", "r²SCAN response to a field in VASP, with no result: 63 s on 16 vCPUs (Intel Xeon)."]}